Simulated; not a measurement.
{"formula": "FeU3(PO4)6", "space_group": "R3", "property": "orbital make-up of the electronic states", "method": {"name": "r²SCAN+U (U = 2.5 eV on Fe and 1 eV on uranium), with Löwdin's projections of the states", "program": "dft", "known_error": "We haven't tested it with a U on an f shell, and without a U another choice of orbitals often changes a share by 10 to 60% of itself, and typically moves a centre by 0.1 eV, or by 0.3 for an early metal's d and 0.7 for a metal's p."}, "notes": ["The DFT code projects the states on free atoms' orbitals, made orthogonal by Löwdin's method, and our own script averages over energy, so counts and shares are approximate.", "A shell's centre is the mean energy of the middle 80% of its filled states, over all its element's atoms, and its marks are the means around their 10% and 90% points. Its count includes its share of the bonds, so a formally empty shell has one too.", "What a shell has below the lowest energy that is counted, as in the 2s bands of N, O and F, is left out, so its count can be short.", "Energies are from the valence-band top, and states are counted down to −12 eV. A shell may have gaps between its marks, so its centre is a mean and needn't be a level. Weight in a distant band can pull a mark far out, and the centre too.", "The U lowers the filled states of the shell that it acts on and raises the empty ones, so these figures depend on its size.", "In reality the 5f states of U are much changed by spin–orbit coupling and by correlation, which are left out, so their figures are only a rough guide.", "The shares of the highest filled and the lowest empty state are means over any states that are degenerate with them. Those within 0.3 eV can differ, since a flatter band nearby can outweigh that state.", "The rest of the states lies in shells that aren't named, such as most elements' outer s, or in no orbital, as between the atoms. Most metals' empty p shells aren't projected on, so their neighbours' counts and shares take in part of that weight.", "The d shell of U is wide enough to take in part of the neighbours' states, so its weight in the filled states can be too high.", "The remaining notes are on the crystal's structure and ground state.", "The ground state's moments on uranium are the spins alone, without the orbital moments that spin–orbit coupling brings. The real moments on uranium, and their order, may be quite different, or they may vanish.", "In our tests on oxides, the gap in r²SCAN with a U missed measured ones by 0.5 eV on average, and was about as often too wide as too narrow.", "With spin–orbit coupling a gap in r²SCAN+U is usually too narrow, so it needn't be nearer the real one than the gap without.", "r²SCAN+U can choose the wrong magnetic order, or give one to a crystal that really has none."], "caution": "The crystal's structure or ground state is in some doubt; see the notes after the results.", "values": {"filled_shells": {"Fe 3d": {"electrons_per_atom": 5.5, "centre_eV": -5.71, "lower_mark_eV": -7.7, "upper_mark_eV": -1.9}, "U 6d": {"electrons_per_atom": 1.6, "centre_eV": -4.36, "lower_mark_eV": -8.0, "upper_mark_eV": -1.8}, "U 5f": {"electrons_per_atom": 2.4, "centre_eV": -1.53, "lower_mark_eV": -5.0, "upper_mark_eV": 0.0}, "P 3p": {"electrons_per_atom": 1.0, "centre_eV": -5.14, "lower_mark_eV": -6.7, "upper_mark_eV": -2.5}, "O 2p": {"electrons_per_atom": 4.9, "centre_eV": -2.92, "lower_mark_eV": -6.4, "upper_mark_eV": -0.7}}, "shares_within_0.3_eV_of_the_valence_band_top_percent": {"U 5f": 99, "the rest": 1}, "shares_within_0.3_eV_of_the_conduction_band_bottom_percent": {"U 5f": 84, "O 2p": 7, "Fe 3d": 5, "P 3p": 1, "the rest": 3}, "shares_of_the_highest_filled_state_percent": {"U 5f": 99, "O 2p": 1, "the rest": 1}, "shares_of_the_lowest_empty_state_percent": {"U 5f": 85, "O 2p": 6, "P 3p": 1, "the rest": 8}, "other_spins_edge_below_the_valence_band_top_eV": 0.31, "other_spins_edge_above_the_conduction_band_bottom_eV": 0.22, "top_and_bottom_have_opposite_spins": false}, "structure": {"cell": {"a": 9.007, "c": 23.325}, "sites": [["Fe", "3a", 0, 0, 0.0017], ["U", "3a", 0, 0, 0.2147], ["U", "3a", 0, 0, 0.5009], ["U", "3a", 0, 0, 0.7126], ["P", "9b", 0.0097, 0.2794, 0.1022], ["P", "9b", 0.0202, 0.7171, 0.608], ["O", "9b", 0.0043, 0.8018, 0.2649], ["O", "9b", 0.0402, 0.2199, 0.7612], ["O", "9b", 0.0476, 0.2007, 0.0519], ["O", "9b", 0.0376, 0.826, 0.5539], ["O", "9b", 0.1595, 0.6971, 0.325], ["O", "9b", 0.1552, 0.4718, 0.8254], ["O", "9b", 0.1608, 0.4623, 0.1129], ["O", "9b", 0.1829, 0.7162, 0.6189]], "relaxed_in": "r²SCAN+U (U = 2.5 eV on Fe and 1 eV on uranium)", "starting_structure": "a guess, made by putting other elements into another crystal's structure, and relaxing or resizing it with learned potentials"}, "ground_state": {"method": "r²SCAN+U", "program": "dft", "energy_above_hull_meV_per_atom": 0, "magnetic_order": "ferromagnetic"}, "notes_on_the_results": {"notes": ["The remaining notes are on the crystal's structure and ground state.", "The electrons with a U may settle in several states, and this is the lowest that a search found in this cell."]}, "run_times": {"this_property": ["r²SCAN+U single point with density of states (34 atoms, 4×4×4 k-mesh, 8×8×8 k-mesh for the density of states, spin-polarised): 7.0 min on 16 vCPUs (Intel Xeon)."]}}